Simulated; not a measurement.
{"subject": "Diffusion of one Ru adatom at a close-packed step of Nb(110)", "series": ["Adatoms at a close-packed step of Nb(110), in which the adatom changes", "Ru adatoms at a close-packed step of metals' bcc (110) faces, in which the substrate's metal changes"], "substrate": "The cell has Nb₈₀ and one adatom, in 11.33 × 12.24 Å at 90°, and is 25.0 Å high. It was cut from the bcc crystal (a = 3.271 Å in PBEsol), with close-packed rows along x, and its lowest 40 atoms are held. The slab is the vicinal (5 4 1) face, whose straight steps have no kinks and lie only four or five rows apart. The clean slab was relaxed in each semilocal method, also from one random shake, which found nothing lower by over 0.02 eV. No other reconstruction was tried, whatever the real face does.", "method": {"PBEsol": "Plane-wave PAW in the DFT code, with a cutoff of 420 eV (the middle of a smooth one), 3 × 3 k-points centred on Γ, Gaussian smearing of 0.15 eV extrapolated to zero, and a dipole correction. Sites and saddles were run without spin, unless a test of each found a lower magnetic state. Each site and saddle is converged to 0.03 eV/Å on DFT's own forces, and each saddle's DFT curvature along its path is negative or nearly zero, unless a doubt says otherwise. Forces had an SCF tolerance of 1e-6 eV an atom, which is looser than the default. Each energy had the default, and the program's search for lower electronic states. In a magnetic slab that search keeps the order of the slab's moments.", "r²SCAN+rVV10": "Converged in the same way at its own lattice constant (+0.7%), with a cutoff of 450 eV. Its points began at PBEsol's, and it had no search of its own for other sites or paths.", "RPBE": "Converged in the same way at its own lattice constant (+1.8%), with a cutoff of 420 eV. Its points began at PBEsol's, and it had no search of its own for other sites or paths.", "search": "The learned potential PET-MAD-S v1.6.0 and then PET-OMAD-S v1.0.0, corrected to this case's 38 PBEsol points, proposed the structures. From 26 unlike places it found 4 sites and traced 3 paths between sites, and 2 exchanges with one surface atom, of which DFT followed the lowest if it came within about 0.6 eV of the hops. Every energy here is DFT's, but which sites a saddle joins, and the stability of each point in other directions, rest on that corrected potential.", "left_out": "The energies have no zero-point or thermal part, and no spin–orbit coupling. The cell is neutral, and the surface has no defects but those named."}, "known_errors": ["Against 5 measured barriers along steps, r²SCAN+rVV10's median error is 35% (0.27 eV), and against 10 measured Ehrlich–Schwoebel barriers it is 0.15 eV (120% of their mean size), with 0.68 eV the worst. PBEsol's are 39% and 136%, and RPBE's 30% and 98%. Always guessing the median measured value would err by 18% and 0.05 eV (44%), so both miss our marks. It was noticed afterwards that one measured descent probably counts from a trap at the step's brink. Counted so, r²SCAN+rVV10's median error falls to 0.10 eV (85%), which still misses. Real steps have kinks, at which descent can be easier. On flat faces, mostly of metals, r²SCAN+rVV10's barriers have a median error of 26% against 87 measurements, which misses our mark of 20%.", "Against 26 measured adsorption energies of metal atoms, nearly all on metals, r²SCAN+rVV10's median error is 26% (0.53 eV; always guessing the measured median gives 15%), and it binds too strongly in 21. That misses our mark of 10%.", "A harder search from other starts, begun on another potential, was made for 7 random cases of this sort (1 slower one had not ended, and may do worse). It changed none of 27 barriers by over 0.03 eV, and 1 more had a value in only one of the searches. Rearranged structures are only met by chance, and it met one over 0.1 eV below the usual search's lowest in none of those cases.", "In 4 random cases at steps, one more layer with a finer k-mesh and more vacuum changed barriers by a mean of 0.02 eV (4% of their mean size) and at most 0.05 eV, and adsorption energies by a mean of 0.01 eV (1% or less of their mean size) and at most 0.01 eV. It changed one case's Ehrlich–Schwoebel barriers by more, from +0.09 to -0.06 eV by a hop, and from -0.07 to -0.16 by exchange. Wider terraces weren't tried. "], "meanings": "An adsorption energy is from the clean slab and the free atom, and is negative where the atom binds. The terrace's hop runs along the step, between the first and second rows behind the edge's own. A barrier for descending counts from the lowest site at the brink, or from the terrace's if the brink has none. An Ehrlich–Schwoebel barrier is the descent's saddle less that of the terrace's hop. In an exchange the adatom takes the place of an atom of the edge, and pushes it out to the step's foot. Exchange on the terrace and along the foot isn't covered, though on some (100) faces it is the terrace's easier move.", "doubts": ["Some of these results are doubtful; see the notes after them."], "energies_eV": {"barrier for hopping on the terrace": {"PBEsol": 0.448, "r²SCAN+rVV10": 0.447, "RPBE": 0.425}, "barrier for hopping along the step's foot": {"PBEsol": 0.451, "r²SCAN+rVV10": 0.427, "RPBE": 0.425}, "barrier for descending by a hop": {"PBEsol": 1.534, "r²SCAN+rVV10": 1.563, "RPBE": 1.406}, "Ehrlich–Schwoebel barrier, by a hop": {"PBEsol": 1.052, "r²SCAN+rVV10": 1.104, "RPBE": 0.968}, "barrier for descending by exchange": {"PBEsol": 0.392, "r²SCAN+rVV10": 0.395, "RPBE": 0.526}, "Ehrlich–Schwoebel barrier, by exchange": {"PBEsol": -0.089, "r²SCAN+rVV10": -0.064, "RPBE": 0.088}, "energy at the step's foot, from the terrace": {"PBEsol": -0.835, "r²SCAN+rVV10": -0.763, "RPBE": -0.622}, "adsorption energy at the step's foot": {"PBEsol": -7.853, "r²SCAN+rVV10": -6.892, "RPBE": -6.335}, "adsorption energy in the rearranged structure": {"PBEsol": -8.067}}, "agreement_between_methods": ["The barrier for hopping along the step's foot spans 0.026 eV among these 3 methods, or 6% of their mean size.", "They disagree on the sign of the Ehrlich–Schwoebel barrier, by exchange.", "The adsorption energy at the step's foot spans 1.518 eV among these 3 methods, or 22% of their mean size.", "Of descent by a hop and descent by exchange, descent by exchange is lower in PBEsol, r²SCAN+rVV10 and RPBE."], "rates_per_second": {"about": "At 25, 100, 250 and 400 °C, for crossing one copy of that saddle from the site that its barrier counts from, by transition-state theory with no tunnelling or recrossing. Every method takes PBEsol's prefactors, which treat the adatom alone, on a held slab, as a quantum harmonic oscillator. The prefactors haven't been checked against measurements, and an error of 0.1 eV in a barrier changes a rate 49-fold at 25 °C and 5.6-fold at 400 °C.", "hopping on the terrace": {"prefactor": "1.5e12, 1.5e12, 1.5e12, 1.5e12 (from vibrations of 1.5, 3.7 and 6.5 THz at the site, and 3.7 and 6.6 THz across the saddle)", "PBEsol": "4.1e4, 1.4e6, 7.4e7, 6.8e8", "r²SCAN+rVV10": "4.3e4, 1.4e6, 7.6e7, 6.9e8", "RPBE": "1.0e5, 2.8e6, 1.2e8, 1.0e9", "fastest_over_slowest": "2.4, 2, 1.7, 1.5"}, "hopping along the step's foot": {"prefactor": "2.0e12, 2.0e12, 2.0e12, 2.0e12 (from vibrations of 2.1, 2.6 and 5.9 THz at the site, and 2.6 and 6.1 THz across the saddle)", "PBEsol": "4.7e4, 1.6e6, 8.9e7, 8.3e8", "r²SCAN+rVV10": "1.2e5, 3.4e6, 1.5e8, 1.3e9", "RPBE": "1.3e5, 3.6e6, 1.6e8, 1.3e9", "fastest_over_slowest": "2.8, 2.2, 1.8, 1.6"}, "descending by a hop": {"prefactor": "1.4e12, 1.4e12, 1.4e12, 1.4e12 (from vibrations of 1.3, 3.8 and 6.6 THz at the site, and 3.6 and 6.5 THz across the saddle)", "PBEsol": "1.7e-14, 2.8e-9, 2.4e-3, 4.7e0", "r²SCAN+rVV10": "5.5e-15, 1.1e-9, 1.3e-3, 2.9e0", "RPBE": "2.5e-12, 1.5e-7, 4.1e-2, 4.3e1", "fastest_over_slowest": "4.5e2, 1.3e2, 33, 15"}, "descending by exchange": {"prefactor": "1.5e12, 1.5e12, 1.5e12, 1.5e12 (assumed to be that for hopping on the terrace, so these rates may be tenfold off or more)", "PBEsol": "3.6e5, 7.8e6, 2.6e8, 1.8e9", "r²SCAN+rVV10": "3.2e5, 7.1e6, 2.4e8, 1.7e9", "RPBE": "2.0e3, 1.2e5, 1.3e7, 1.8e8", "fastest_over_slowest": "1.8e2, 65, 20, 10"}}, "sites_and_saddles_in_PBEsol": {"terrace site": {"nearest_neighbours_A": "2 Nb at 2.39, 1 Nb at 2.70", "distance_beyond_the_edge's_row_A": -3.95, "height_over_the_edge's_row_A": 1.81, "most_displaced_atom_of_the_slab": "Nb, by 0.19 Å", "adatom's_Bader_charge_e": -0.83, "adatom's_Hirshfeld_moment_muB": 0.0, "change_in_the_work_function_eV": -0.12, "atoms_around_the_adatom_A": "Ru 0.00 0.00 0.00; Nb 1.09 0.88 -1.93; Nb -0.80 -1.73 -1.44; Nb -1.76 0.93 -1.82; Nb 1.99 -1.71 -1.36; Nb 0.13 -0.83 -3.91"}, "saddle on the terrace": {"energy_over_the_terrace_site_eV": 0.448, "nearest_neighbours_A": "1 Nb at 2.34, 1 Nb at 2.35", "distance_beyond_the_edge's_row_A": -3.84, "height_over_the_edge's_row_A": 1.85, "most_displaced_atom_of_the_slab": "Nb, by 0.30 Å", "adatom's_Bader_charge_e": -0.8, "adatom's_Hirshfeld_moment_muB": 0.0, "change_in_the_work_function_eV": -0.1, "adatom's_rough_share_of_the_motion_along_the_path": 0.93, "atoms_around_the_adatom_A": "Ru 0.00 0.00 0.00; Nb 0.54 -1.72 -1.50; Nb -0.52 1.09 -2.01; Nb -2.24 -1.52 -1.40; Nb 2.26 0.94 -1.84; Nb -3.32 1.04 -1.96; Nb 3.34 -1.66 -1.45"}, "site at the brink": {"energy_over_the_terrace_site_eV": -0.034, "nearest_neighbours_A": "1 Nb at 2.33, 1 Nb at 2.40", "distance_beyond_the_edge's_row_A": -1.13, "height_over_the_edge's_row_A": 1.74, "most_displaced_atom_of_the_slab": "Nb, by 0.17 Å", "adatom's_Bader_charge_e": -0.83, "adatom's_Hirshfeld_moment_muB": 0.0, "change_in_the_work_function_eV": -0.07, "atoms_around_the_adatom_A": "Ru 0.00 0.00 0.00; Nb -0.83 -1.59 -1.49; Nb 0.98 1.06 -1.92; Nb -1.85 1.07 -1.81; Nb 1.99 -1.46 -1.39; Nb 0.08 -0.72 -3.87"}, "saddle of the descent by a hop": {"energy_over_the_terrace_site_eV": 1.5, "nearest_neighbours_A": "2 Nb at 2.29", "distance_beyond_the_edge's_row_A": 0.76, "height_over_the_edge's_row_A": 1.52, "most_displaced_atom_of_the_slab": "Nb, by 0.17 Å", "adatom's_Bader_charge_e": -0.6, "adatom's_Hirshfeld_moment_muB": 0.0, "change_in_the_work_function_eV": -0.04, "adatom's_rough_share_of_the_motion_along_the_path": 0.9, "atoms_around_the_adatom_A": "Ru 0.00 0.00 0.00; Nb 1.50 0.50 -1.65; Nb -1.52 0.44 -1.66; Nb 0.43 3.00 -1.96; Nb 0.44 -1.47 -3.32; Nb -0.45 1.21 -3.94"}, "saddle of the descent by exchange": {"energy_over_the_terrace_site_eV": 0.358, "nearest_neighbours_A": "1 Nb at 2.27, 1 Nb at 2.48, 1 Nb at 2.64", "distance_beyond_the_edge's_row_A": -0.78, "height_over_the_edge's_row_A": 0.8, "most_displaced_atom_of_the_slab": "Nb, by 1.31 Å, with its neighbours 1 Ru at 2.27, 1 Nb at 2.49, 1 Nb at 2.73 Å", "adatom's_Bader_charge_e": -1.01, "adatom's_Hirshfeld_moment_muB": 0.0, "change_in_the_work_function_eV": 0.01, "adatom's_rough_share_of_the_motion_along_the_path": 0.64, "atoms_around_the_adatom_A": "Ru 0.00 0.00 0.00; Nb -0.11 -2.21 -0.50; Nb -1.32 1.79 -1.10; Nb 1.71 1.74 -1.02; Nb 0.61 -0.20 -2.76; Nb 2.64 -0.94 -0.59; Nb -3.08 -0.83 -0.67; Nb -2.21 -0.14 -2.97; Nb -1.34 -2.89 -2.56; Nb 1.70 -2.87 -2.42"}, "site at the step's foot": {"energy_over_the_terrace_site_eV": -0.835, "nearest_neighbours_A": "1 Nb at 2.37, 1 Nb at 2.61, 1 Nb at 2.63", "distance_beyond_the_edge's_row_A": 2.56, "height_over_the_edge's_row_A": -0.29, "most_displaced_atom_of_the_slab": "Nb, by 0.16 Å", "adatom's_Bader_charge_e": -0.96, "adatom's_Hirshfeld_moment_muB": 0.0, "change_in_the_work_function_eV": 0.05, "atoms_around_the_adatom_A": "Ru 0.00 0.00 0.00; Nb 0.87 0.69 -2.09; Nb -0.98 -1.93 -1.45; Nb -0.97 2.45 -0.14; Nb -2.02 0.67 -1.93; Nb 1.76 2.45 -0.18; Nb 1.83 -1.94 -1.44; Nb -0.09 -1.07 -4.00; Nb -0.11 3.31 -2.55"}, "saddle along the step's foot": {"energy_over_the_terrace_site_eV": -0.384, "nearest_neighbours_A": "1 Nb at 2.32, 2 Nb at 2.58", "distance_beyond_the_edge's_row_A": 2.53, "height_over_the_edge's_row_A": -0.31, "most_displaced_atom_of_the_slab": "Nb, by 0.28 Å", "adatom's_Bader_charge_e": -0.92, "adatom's_Hirshfeld_moment_muB": 0.0, "change_in_the_work_function_eV": 0.08, "adatom's_rough_share_of_the_motion_along_the_path": 0.89, "atoms_around_the_adatom_A": "Ru 0.00 0.00 0.00; Nb -0.30 0.73 -2.18; Nb 0.64 2.49 -0.11; Nb 0.75 -2.00 -1.45; Nb -2.03 -1.96 -1.41; Nb 2.53 0.64 -1.84; Nb -2.12 2.52 -0.16; Nb -3.10 0.65 -1.92"}, "rearranged structure": {"energy_over_the_terrace_site_eV": -1.049, "nearest_neighbours_A": "1 Nb at 2.51, 1 Nb at 2.56, 1 Nb at 2.64, 1 Nb at 2.75, 1 Nb at 2.76, 1 Nb at 2.79", "distance_beyond_the_edge's_row_A": 0.05, "height_over_the_edge's_row_A": -0.15, "most_displaced_atom_of_the_slab": "Nb, by 2.63 Å, with its neighbours 1 Nb at 2.49, 1 Ru at 2.56, 1 Nb at 2.81, 1 Nb at 2.91 Å", "adatom's_Bader_charge_e": -1.16, "adatom's_Hirshfeld_moment_muB": 0.0, "change_in_the_work_function_eV": -0.09, "atoms_around_the_adatom_A": "Ru 0.00 0.00 0.00; Nb 0.87 0.84 -2.20; Nb 0.90 -2.34 0.49; Nb -1.04 -1.82 -1.61; Nb -0.99 2.56 -0.25; Nb 2.76 0.01 0.15; Nb -2.79 0.06 0.11; Nb -1.98 0.84 -2.22; Nb 1.88 -1.79 -1.73; Nb 1.81 2.63 -0.25"}}, "clean_surface": {"work_function_eV": {"PBEsol": 4.31, "r²SCAN+rVV10": 4.35, "RPBE": 4.05}, "largest_Hirshfeld_moment_of_an_atom_muB": {"PBEsol": 0.0, "r²SCAN+rVV10": 0.54, "RPBE": 0.13}}, "free_atom": {"moment_muB": {"PBEsol": 4.0, "r²SCAN+rVV10": 4.0, "RPBE": 4.0}}, "notes_on_the_results": {"doubts": ["The search met a structure in which the atom has gone beneath the surface, or displaced or reacted with its atoms, and which is 0.21 eV lower in PBEsol. So any barriers are those of a metastable adatom, and the barrier to that structure, which wasn't calculated, may be lower.", "For the terrace site and saddle on the terrace, the program warned in r²SCAN+rVV10 that it couldn't confirm the electronic state as the lowest.", "The clean slab is magnetic in r²SCAN+rVV10 (up to 0.54 μB on an atom) and RPBE (up to 0.13 μB on an atom), but not in PBEsol. That magnetism may be an error of the functional, which its values then carry."]}, "run_times": ["r²SCAN+rVV10 relaxation of a bulk metal in the DFT code (1 atoms): 10 s on 8 vCPUs (AMD EPYC).", "r²SCAN+rVV10 relaxation of a clean slab (80 atoms): 3,319 s on 16 vCPUs (AMD EPYC).", "PBEsol relaxation of a bulk metal in the DFT code (1 atoms): 8 s on 8 vCPUs (AMD EPYC).", "PBEsol relaxation of a clean slab, 2 runs (80 atoms): 284 to 636 s each on 16 vCPUs (AMD EPYC).", "search for sites and paths on the learned potential PET-MAD-S v1.6.0 (81 atoms): 671 s on 8 vCPUs (AMD EPYC).", "PBEsol single points that steer the search in the DFT code, 7 runs (81 atoms): 230 to 760 s each on 16 vCPUs (AMD EPYC, Intel Xeon).", "search for sites and paths on the learned potential PET-OMAD-S v1.0.0, corrected to the DFT points so far, 2 runs (81 atoms): 349 to 411 s each on 8 vCPUs (AMD EPYC).", "PBEsol points that settle a minimum, and its search for lower states, in the DFT code, 4 runs (81 atoms): 635 to 2,364 s each on 16 vCPUs (AMD EPYC, Intel Xeon).", "PBEsol points that settle a saddle, and its search for lower states, in the DFT code, 4 runs (81 atoms): 492 to 1,136 s each on 16 vCPUs (AMD EPYC, Intel Xeon).", "PBEsol single point of a clean slab, with the search for lower states, in the DFT code (80 atoms): 527 s on 16 vCPUs (AMD EPYC).", "PBEsol states of a free atom in the DFT code (1 atoms): 14 s on 8 vCPUs (AMD EPYC).", "PBEsol single points for the adatom's vibrations in the DFT code, 6 runs (81 atoms): 275 to 447 s each on 16 vCPUs (AMD EPYC 9755, Intel Xeon, Intel Xeon 6975P-C).", "r²SCAN+rVV10 single point of a clean slab, with the search for lower states, in the DFT code (80 atoms): 2,177 s on 16 vCPUs (AMD EPYC).", "r²SCAN+rVV10 states of a free atom in the DFT code (1 atoms): 40 s on 8 vCPUs (AMD EPYC).", "r²SCAN+rVV10 points that settle a minimum, and its search for lower states, in the DFT code, 3 runs (81 atoms): 3,177 to 9,083 s each on 16 vCPUs (Intel Xeon).", "r²SCAN+rVV10 points that settle a saddle, and its search for lower states, in the DFT code, 4 runs (81 atoms): 3,948 to 12,265 s each on 16 vCPUs (AMD EPYC, Intel Xeon).", "RPBE relaxation of a bulk metal in the DFT code (1 atoms): 8 s on 8 vCPUs (AMD EPYC).", "RPBE relaxation of a clean slab, 2 runs (80 atoms): 337 to 969 s each on 16 vCPUs (AMD EPYC).", "RPBE single point of a clean slab, with the search for lower states, in the DFT code (80 atoms): 1,396 s on 16 vCPUs (AMD EPYC).", "RPBE states of a free atom in the DFT code (1 atoms): 16 s on 8 vCPUs (AMD EPYC).", "RPBE points that settle a minimum, and its search for lower states, in the DFT code, 3 runs (81 atoms): 1,501 to 1,972 s each on 16 vCPUs (AMD EPYC).", "RPBE points that settle a saddle, and its search for lower states, in the DFT code, 4 runs (81 atoms): 1,202 to 2,089 s each on 16 vCPUs (AMD EPYC, Intel Xeon)."]}